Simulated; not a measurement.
{"formula": "CdZnS2", "space_group": "Pmn2_1", "property": "second-order optical susceptibility", "method": {"name": "r²SCAN perturbation theory to third order, for the electrons at low frequency with the ions held", "program": "The DFT code, with our own scripts for the figures over directions", "known_error": "In our tests on 17 crystals with gaps over 1.5 eV in r²SCAN, a main entry was typically 15% from the one measured with infrared light and at worst 3 times it, in NaNO₂, and small entries were far rougher."}, "notes": ["The response has local fields but no excitons, and keeps r²SCAN's own gap, which is about 2.0 eV on its k-mesh, though a mesh can miss the band edges.", "d is half of χ⁽²⁾, in Voigt's notation with x, y and z along a, b and c. Symmetry, and Kleinman's at low frequency, gives the entries that aren't listed, and all change sign in the inverted crystal.", "A powder's d is Kurtz and Perry's root mean square over orientations, which ignores phase matching. The largest d is a size, without its sign.", "Miller's ratio is the powder's d over the cube of the mean linear susceptibility.", "The remaining notes are on the crystal's structure and ground state.", "The gap in r²SCAN is typically 20 to 30% too narrow, by our tests."], "structure": {"cell": {"a": 3.956, "b": 6.984, "c": 6.455}, "sites": [["Cd", "2a", 0, 0.0945, 0], ["Zn", "2a", 0, 0.4223, 0.4976], ["S", "2a", 0, 0.1053, 0.608], ["S", "2a", 0, 0.4367, 0.1322]], "relaxed_in": "r²SCAN", "starting_structure": "a calculated one from the Alexandria database"}, "values": {"powder_d_pm_per_V": 6.4, "largest_d_with_pump_and_harmonic_polarised_alike_pm_per_V": 12.8, "light_polarised_for_that_d": "along c", "d_pm_per_V": {"d33": -12.8, "d32": 5.48, "d31": 5.44}, "refractive_indices_for_light_polarised": {"along a": 2.316, "along b": 2.347, "along c": 2.333}, "miller_ratio_pm_per_V": 0.073}, "ground_state": {"method": "r²SCAN", "program": "dft", "energy_above_hull_meV_per_atom": 21, "magnetic_order": "none"}, "notes_on_the_results": {"notes": ["The remaining notes are on the crystal's structure and ground state.", "Another structure of this formula, one built by analogy in space group I-42d, lies 13 meV per atom below the crystal."]}, "run_times": {"this_property": ["r²SCAN DFPT Raman tensors and χ⁽²⁾ with their ground state (8 atoms, 96 k-points, 462-point k-mesh for the density and further k-points of its own for the field's response): 3.4 min on 16 vCPUs (Intel Xeon)."]}}